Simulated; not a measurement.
{"formula": "CsAg2Sb", "space_group": "R-3m", "property": "band gap", "method": {"name": "HSE06, without phonons or spin–orbit coupling, but for the values that name the coupling", "program": "dft", "known_error": "In our tests HSE06 closed several narrow gaps, of up to 0.3 eV, and an optical one of 0.75 eV. A zero can also be false where the real crystal has a lower symmetry."}, "values": {"band_gap_eV": 0.0, "band_gap_with_spin_orbit_eV": 0.0}, "structure": {"cell": {"a": 4.866, "c": 19.154}, "sites": [["Cs", "3a", 0, 0, 0], ["Ag", "6c", 0, 0, 0.1841], ["Sb", "3b", 0, 0, 0.5]], "relaxed_in": "r²SCAN+rVV10", "starting_structure": "a calculated one from the Alexandria database"}, "ground_state": {"method": "r²SCAN+rVV10", "program": "dft", "energy_above_hull_meV_per_atom": 123, "band_gap_eV": 0.0, "band_gap_with_spin_orbit_eV": 0.0, "magnetic_order": "none"}, "notes_on_the_results": {"notes": ["When HSE06 is made self-consistent with spin–orbit coupling, there is still no gap."]}, "run_times": {"this_property": ["HSE06 single point with band energies (4 atoms, 196 k-points, bands at 2 k-points): 26 s on 16 vCPUs (Intel Xeon).", "r²SCAN+SOC single point with band energies (4 atoms, 196 k-points, with a search for the band edges over many further k-points): 13 s on 16 vCPUs (Intel Xeon).", "HSE06+SOC single point with band energies (4 atoms, 196 k-points, bands at 1 k-point): 2.7 min on 16 vCPUs (Intel Xeon).", "r²SCAN single point, 2 runs (4 atoms): 5 s (108 k-points) and 24 s (1,936 k-points) on 4 vCPUs (Intel Xeon).", "r²SCAN single point with band energies (4 atoms, 320 k-points, bands at 168 k-points): 15 s on 4 vCPUs (Intel Xeon).", "Together these used 57 vCPU-minutes."]}}